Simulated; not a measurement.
{"molecule": "ZrBr4", "what": "The cross section and rate for the ionisation of zirconium tetrabromide by electrons, with its polarisability, in the gas", "formula": "Br4Zr", "about": "Each species is calculated as one molecule in vacuum, in its lowest form found. Molecules are chosen to fill series, and some have never been made.", "series": ["The ions of MBr4, in the gas", "The ions of ZrBr3X, in the gas", "The ions of ZrX4, in the gas", "The ions of ZrCl₄₋ₙBrₙ, in the gas", "The ions of ZrBrₙ, in the gas"], "method": {"structure": "The lowest form found of the neutral, a singlet, from starts that the learned potential OrbMol-v2 proposed. It was relaxed in ωB97X-D3(BJ), in PySCF.", "cross_section": "The binary-encounter-Bethe (BEB) model of Kim and Rudd (Phys. Rev. A 50, 3954), a formula with no fitted constant, on the binding and kinetic energies of Hartree–Fock orbitals from PySCF 2.15.1. Those are in def2-TZVP. The level with the largest share (92%) of the orbital that ωB97X-D3(BJ)'s ion lacks is moved to ωB97M-V's vertical ionisation energy, as is any that lies above that, and the others keep Hartree–Fock's energies, which are often too deep. The rates depend strongly on those levels, so they're rougher than the peak. It's the total over all the ions that a collision gives, but leaves out excitation followed by autoionisation. Orbitals of like energies are listed together. Atoms beyond Ne have that basis uncontracted, and SBKJC core potentials, after Huo and Kim (Chem. Phys. Lett. 319, 576). Ionisation from those cores is left out.", "on_G₀W₀'s_levels": "The same sum, on ωB97X-D3(BJ)'s orbitals in that basis, with their binding energies from PySCF's G₀W₀ (density-fitted, by analytic continuation), and with no level moved. Each estimates a band of the photoelectron spectrum, without spin–orbit coupling, though beyond about 20 eV a real band often breaks up into satellites. Levels that DFT puts deeper than 40 eV only keep DFT's energies, and are marked so. A level's make-up is Löwdin's, in the free atoms' orbitals.", "dipole_and_polarisability": "ωB97M-V without its VV10 term, in PySCF, with all electrons in x2c-TZVPPall and diffuse functions. The polarisability is the electronic part alone, from the dipole in small static fields."}, "checks_against_measurements": ["On 1 measured peak cross section of a transition metal's compound, BEB on Hartree–Fock's levels is off by 0.30 Å² (2.0%), but that is too few to judge. BEB on G₀W₀'s levels is off by 9.7%.", "The rates, and the cross sections away from the peak, aren't checked.", "On 23 measured first photoelectron bands of transition metals' compounds (mostly closed shells), G₀W₀ is off by a mean of 0.25 eV (2.6%) and at most 0.7 eV, which passes the limit of 5% that was set beforehand. Their deeper levels aren't checked.", "On 16 measured polarisabilities (of hydrides, halides, three metallocenes and OsO4), ωB97M-V is off by a mean of 0.31 Å³ (3.6%), which passes the limit of 6% that was set beforehand, as do its trends. It had no case like this one, so this counts as unchecked."], "vertical_ionisation_energy_eV": {"ωB97M-V": 10.86, "PBE0-D3(BJ)": 10.39, "r²SCAN-D4": 10.16, "B2GP-PLYP-D3(BJ)": 10.66, "CCSD(T)": 10.84}, "Hartree–Fock_orbitals_[binding_eV,kinetic_eV,electrons]": [[11.6, 18.6, 6, "moved to the ionisation energy"], [12.5, 17.2, 6], [12.9, 17.1, 4], [13.5, 22.3, 6], [13.9, 18.5, 2], [28.3, 14.5, 8], [44.3, 40.7, 6], [71.8, 27.8, 2]], "BEB_cross_section_Å²": {"12 eV": 0.489, "15 eV": 3.37, "20 eV": 8.57, "30 eV": 14.4, "50 eV": 18.4, "70 eV": 18.8, "100 eV": 17.7, "200 eV": 13.4, "500 eV": 7.56, "1000 eV": 4.51}, "its_peak": {"eV": 64, "Å²": 18.8}, "BEB_rate_coefficient_for_Maxwellian_electrons_m³_per_s": {"kT = 2 eV": {"value": 4.4e-16, "with_the_methods'_highest_and_lowest_ionisation_energies": [4.4e-16, 6e-16]}, "kT = 3 eV": {"value": 4.2e-15, "with_the_methods'_highest_and_lowest_ionisation_energies": [4.2e-15, 5e-15]}, "kT = 5 eV": {"value": 2.9e-14, "with_the_methods'_highest_and_lowest_ionisation_energies": [2.9e-14, 3.2e-14]}, "kT = 10 eV": {"value": 1.5e-13, "with_the_methods'_highest_and_lowest_ionisation_energies": [1.5e-13, 1.6e-13]}}, "on_G₀W₀'s_levels": {"G₀W₀_levels_[binding_eV,kinetic_eV,electrons,make-up]": [[11.0, 18.8, 6, "100% Br 4p"], [11.7, 17.6, 6, "96% Br 4p"], [12.1, 17.7, 4, "77% Br 4p, 22% Zr 4d"], [12.5, 22.8, 6, "76% Br 4p"], [12.9, 18.6, 2, "86% Br 4p"], [23.9, 14.6, 8, "90% Br 4s"], [38.7, 40.5, 6, "97% Zr 4p"], [63.1, 27.9, 2, "98% Zr 4s", "DFT's"]], "BEB_cross_section_Å²": {"12 eV": 0.542, "15 eV": 4.43, "20 eV": 10.0, "30 eV": 16.4, "50 eV": 20.6, "70 eV": 20.8, "100 eV": 19.5, "200 eV": 14.6, "500 eV": 8.22, "1000 eV": 4.89}, "its_peak": {"eV": 62, "Å²": 20.9}, "BEB_rate_coefficient_for_Maxwellian_electrons_m³_per_s": {"kT = 2 eV": 5.7e-16, "kT = 3 eV": 5.2e-15, "kT = 5 eV": 3.4e-14, "kT = 10 eV": 1.7e-13}, "agreement": "Its first level, at 10.96 eV, is within 1% of ωB97M-V's vertical ionisation energy without its spin–orbit shift. Its peak is 11% above that on Hartree–Fock's levels, and its rate at kT = 3 eV is 24% above theirs."}, "in_ωB97M-V": {"dipole_moment_D": 0.0, "mean_polarisability_Å³": 19.0}, "atoms_in_ωB97X-D3(BJ)_Å": "Zr 0.000 0.000 0.000; Br -1.625 -1.151 -1.430; Br 2.197 -0.006 -1.089; Br -0.725 2.313 0.366; Br 0.158 -1.159 2.155", "run_times": ["ωB97X-D3(BJ) relaxations of a neutral species, with its vibrations, and its single points in four functionals and with spin–orbit coupling, and its ions at that structure, its Hartree–Fock orbitals and its dipole in small fields, in PySCF (5 atoms): 1,492 s on 8 vCPUs (AMD EPYC).", "ωB97X-D3(BJ) single points of a neutral and its cation, with the neutral's Hartree–Fock orbitals and G0W0 levels, in PySCF (5 atoms): 150 s on 8 vCPUs (Intel Xeon)."]}